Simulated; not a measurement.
{"formula": "Mg4Ag3Zn2", "space_group": "C2/m", "property": "optical response and colour of a metal", "method": {"name": "r²SCAN", "program": "dft", "known_error": "In our tests on 21 metals, its reflectance near 633 nm missed the measured one by 4 percentage points in the median, but by 19 to 28 in copper, TiN and AuAl₂, and in an earlier test by 38 in VN."}, "notes": ["The spectrum is that of independent particles, without local fields or spin–orbit coupling. The free electrons' damping isn't calculated, but taken as 0.1 eV. The transitions between bands are smeared by 0.1 eV, and their lifetimes, which would smooth peaks and dips, are left out.", "A reflectance is a flat surface's at normal incidence, and the colour is that of its mirror reflection in daylight. They and ε are means over polarisations. The film is free-standing and has that mean ε, and the sunlight is AM1.5G. The sphere is far smaller than the wavelength, and a value for a range is a mean over photon energy.", "r²SCAN puts the filled d bands of Ag too high, so any transitions from them begin too low, in a true metal by some tenths of an eV.", "The lowest plasmon is taken as the first energy at which ε₁ rises through zero with an ε₂ under 2, or under 5 if that zero is sharp. The strongest peak of energy loss can lie far higher. Over 8 eV ε₁ often grazes zero, so the plasmon can be many eV wide, and another zero could have counted. Its energy hasn't been tested against measurement."], "values": {"unscreened_plasma_energy_of_free_electrons_eV": 7.58, "least_unscreened_plasma_energy_over_polarisations_eV": 7.4, "polarisation_of_plasmon_and_onset": "none, as they are those of the mean ε", "lowest_plasmon_eV": 9.63, "interband_onset_eV": null, "reflectance_percent": {"450 nm": 79, "550 nm": 79, "633 nm": 77, "650 nm": 77}, "permittivity_at_633_nm": {"ε1": -23, "ε2": 22}, "interband_ε2": {"0.5 eV": 82, "0.75 eV": 32, "1 eV": 20, "1.25 eV": 19, "1.5 eV": 28, "2 eV": 20, "3 eV": 5.9, "5 eV": 2.0}, "plasmonic_quality_−ε1/ε2_at_633_nm": 1.1, "colour_CIELAB": {"L*": 91, "a*": -1, "b*": 0, "C*": 1}, "sunlight_absorbed_by_an_opaque_piece_percent": 20, "daylight_through_a_10_nm_film_percent": 19, "width_of_hyperbolic_range_eV": 0.0, "absorption_of_a_small_sphere_in_water_um2_per_um3": {"400 to 700 nm": 9.9, "700 to 1350 nm": 3.0}, "mean_interband_ε2_from_800_to_2500_nm": 30}, "structure": {"cell": {"a": 8.064, "b": 4.616, "c": 8.517, "beta": 90.65}, "sites": [["Mg", "4i", 0.001, 0, 0.3277], ["Mg", "4i", 0.3337, 0, 0.1118], ["Ag", "2a", 0, 0, 0], ["Ag", "4i", 0.3335, 0, 0.4522], ["Zn", "4i", 0.3321, 0, 0.7725]], "relaxed_in": "r²SCAN", "starting_structure": "a calculated one from the Alexandria database"}, "ground_state": {"method": "r²SCAN", "program": "dft", "energy_above_hull_meV_per_atom": 77, "magnetic_order": "none"}, "notes_on_the_results": {"notes": ["The free electrons' plasma energy is 7.58 eV (7.7 at 7° from a, 7.6 along b and 7.4 nearly perpendicular to the ab plane). With the transitions between bands, the lowest plasmon lies at 9.63 eV, where the mean ε₁ rises through zero and ε₂, with the free electrons' part, is 1.1.", "Up to 8 eV, the mean ε₂ of the transitions between bands has a local peak of 30 at 1.6 eV. It is already over 1 at 0.3 eV, the lowest energy that is looked at, so no onset is given. A clear window, in which it stays under 1 just above the plasmon, is looked for only where the plasmon lies under 5 eV.", "At 633 nm, depending on the polarisation, the reflectance runs from 74 to 83%, a contrast of 8 points by the unrounded values.", "The absorption of a small sphere of it in water has no strong, clear peak between 0.5 and 5 eV, but rises to 260 μm² per μm³ by 5 eV. The sphere's plasmon needs ε₁ near −3.5 and a small ε₂."]}, "run_times": {"this_property": ["r²SCAN single point with independent-particle optics (9 atoms, 384 k-points, 192-point k-mesh for the optics, 110 bands, k·p interpolation between the k-points): 64 s on 4 vCPUs (AMD EPYC)."]}}